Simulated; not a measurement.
{"formula": "ScCuZn11", "space_group": "C2/m", "property": "Bader charges", "method": {"name": "r²SCAN, with Bader's analysis of the density", "program": "our DFT code", "known_error": "In our tests on over 100 crystals, our DFT code's and VASP's mean charges of an element differed by 0.01 e in the median, and by about 0.3 e at most, in perchlorates, where our DFT code's match a calculation with all the electrons."}, "notes": ["Sites are numbered by element in the order of the structure's list, and are given only where an element's atoms differ by 0.05 e or more.", "A Bader charge is not an oxidation state: in a salt it's usually smaller, and in an alloy it also counts how the atoms share the space.", "Our own script averages the atoms' charges, and gives any maximum of the density on a bond between two like atoms of a non-metal or metalloid to those atoms.", "Electrons between the atoms, as in an electride, count as an atom's unless the density has a maximum there."], "values": {"mean_charges_e": {"Sc": 1.53, "Cu": -0.33, "Zn": -0.11}, "charges_of_unlike_sites_e": {"Zn1": -0.08, "Zn2": -0.15, "Zn3": -0.16, "Zn4": -0.04}, "mean_basin_volumes_Å3": {"Sc": 12.5, "Cu": 13.5, "Zn": 14.7}}, "structure": {"cell": {"a": 4.998, "b": 12.258, "c": 6.616, "beta": 112.23}, "sites": [["Sc", "2a", 0, 0, 0], ["Cu", "2d", 0, 0.5, 0.5], ["Zn", "2c", 0, 0, 0.5], ["Zn", "4e", 0.25, 0.25, 0], ["Zn", "8j", 0.1036, 0.3942, 0.2154], ["Zn", "8j", 0.1848, 0.1733, 0.3536]], "relaxed_in": "r²SCAN", "starting_structure": "a calculated one from the Alexandria database"}, "ground_state": {"method": "r²SCAN", "program": "our DFT code", "energy_above_hull_meV_per_atom": 0, "magnetic_order": "none"}, "run_times": {"this_property": ["Our DFT code, r²SCAN single point with Bader charges (13 atoms, 480 k-points): 24 s on 16 vCPUs (AMD EPYC)."]}}